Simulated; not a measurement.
{"formula": "TbMo2SbO9", "space_group": "C2/c", "property": "Mössbauer parameters", "of": {"nucleus": "121Sb"}, "method": {"name": "r²SCAN", "program": "our DFT code", "known_error": "In our tests its isomer shifts missed 16 measured ones by 0.5 mm/s on average, and its quadrupole couplings missed 83 measured ones of various elements, three of them Sb's, by 10% in the median."}, "notes": ["The parameters are for atoms at rest. Velocities are for the γ ray of 37.13 keV. The coupling is eQVzz, for the ground level's tabulated quadrupole moment Q of −543 mb (Stone, IAEA, INDC(NDS)-0833, 2021).", "The isomer shift is against InSb, from the density at the nucleus by a straight line that is fitted to the measured shifts of 16 sites. In our tests that line put InSb itself at +0.47 mm/s, and not at zero. How well it ranks similar crystals hasn't been tested. Any hyperfine field from the 4f moments of Tb is left out.", "Spin–orbit coupling is left out, which can move the gradients at and beside Sb. In our tests it moved some heavy elements' by next to nothing, and Bi's in Bi₂Se₃ by over half.", "The remaining notes are on the crystal's structure and ground state.", "Tb is calculated as trivalent, with its 4f electrons held in the core, so their moment and levels are left out. Its PAW file is pslibrary's, regenerated with an added f projector that was set by agreement with VASP.", "Tb's filled 4f level can really lie above the anions' bands, and narrow the gap greatly.", "The gap in r²SCAN is usually too narrow, unless a real 4f level lies inside it.", "The ground state's values with spin–orbit coupling are our DFT code's without it, plus the changes that VASP finds in r²SCAN, since our DFT code can't add it with our PAW files that hold 4f electrons in the core."], "values": {"sites": {"Sb": {"isomer_shift_mm_per_s": -3.77, "quadrupole_coupling_mm_per_s": 17.49, "Vzz_1e21_V_per_m2": -39.9, "asymmetry": 0.05, "Vzz_axis": "at 38° to its shortest bond (to O)"}}}, "structure": {"cell": {"a": 12.929, "b": 14.146, "c": 10.74, "beta": 123.87}, "sites": [["Tb", "4e", 0, 0.1256, 0.25], ["Tb", "4e", 0, 0.6715, 0.25], ["Mo", "8f", 0.1534, 0.1064, 0.0268], ["Mo", "8f", 0.2464, 0.1881, 0.6959], ["Sb", "8f", 0.1351, 0.4826, 0.5348], ["O", "8f", 0.0183, 0.4419, 0.601], ["O", "8f", 0.0805, 0.0147, 0.899], ["O", "8f", 0.0835, 0.2137, 0.935], ["O", "8f", 0.1183, 0.2623, 0.2735], ["O", "8f", 0.135, 0.0878, 0.176], ["O", "8f", 0.1403, 0.1646, 0.5055], ["O", "8f", 0.1788, 0.2689, 0.7547], ["O", "8f", 0.1877, 0.4085, 0.9234], ["O", "8f", 0.2124, 0.4225, 0.2007]], "relaxed_in": "r²SCAN", "starting_structure": "a calculated one from the Materials Project"}, "ground_state": {"method": "r²SCAN", "program": "our DFT code", "energy_above_hull_meV_per_atom": 0, "magnetic_order_without_4f_moments": "none"}, "notes_on_the_results": {"notes": ["By Löwdin's projections, Sb's valence shell holds 1.68 s and 1.83 p electrons, of which the p orbital along the axis of Vzz holds 0.84 electrons, and the two across it 0.49 each on average. These counts move charge from anions to cations, so they compare only between sites with like neighbours, and to about 0.03 electron. In our tests such counts followed large changes of a gradient, but not always those of about 10%. In a few test crystals an s electron was worth about −19 mm/s of shift, and a p electron +1."]}, "run_times": {"this_property": ["Our DFT code, r²SCAN single point with electric field gradients (52 atoms, 48 k-points): 44 s on 16 vCPUs (AMD EPYC).", "Our DFT code, r²SCAN single point (52 atoms, 48 k-points): 78 s on 16 vCPUs (Intel Xeon).", "Together these used 33 vCPU-minutes."]}}